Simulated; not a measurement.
{"formula": "C26H10F2N4Se2", "space_group": "P-1", "property": "electric field gradients and quadrupole couplings", "method": {"name": "r²SCAN+rVV10", "program": "dft", "known_error": "In our tests on 74 crystals, 83 quadrupole couplings of various elements lay typically 10% from the measured ones, and within 25% four times in five, though small ones can be far off."}, "notes": ["The gradients are for atoms at rest. Vzz is the tensor's principal value of largest size. A coupling is the size of eQVzz/h, for the isotope's tabulated quadrupole moment Q (Stone, IAEA, INDC(NDS)-0833, 2021). A site's number counts its element's sites in the structure's order.", "Our tests had no ²H, and no ¹⁴N in a molecule. Where water or a CH₃, NH₃ or NH₄ group turns, a measured coupling is an average, and can be far smaller."], "caution": "Some of these results are doubtful; see the notes after them.", "values": {"sites": {"C1": {"Vzz_1e21_V_per_m2": 2.14, "asymmetry": 0.59}, "C2": {"Vzz_1e21_V_per_m2": -3.91, "asymmetry": 0.88}, "C3": {"Vzz_1e21_V_per_m2": 2.75, "asymmetry": 0.2}, "C4": {"Vzz_1e21_V_per_m2": 1.23, "asymmetry": 0.13}, "C5": {"Vzz_1e21_V_per_m2": -3.14, "asymmetry": 0.03}, "C6": {"Vzz_1e21_V_per_m2": -3.07, "asymmetry": 0.07}, "C7": {"Vzz_1e21_V_per_m2": 3.18, "asymmetry": 0.09}, "C8": {"Vzz_1e21_V_per_m2": 3.29, "asymmetry": 0.06}, "C9": {"Vzz_1e21_V_per_m2": 2.74, "asymmetry": 0.32}, "C10": {"Vzz_1e21_V_per_m2": 2.69, "asymmetry": 0.23}, "C11": {"Vzz_1e21_V_per_m2": 2.06, "asymmetry": 0.54}, "C12": {"Vzz_1e21_V_per_m2": -2.6, "asymmetry": 0.15}, "C13": {"Vzz_1e21_V_per_m2": -2.08, "asymmetry": 0.13}, "H1": {"Vzz_1e21_V_per_m2": 2.72, "asymmetry": 0.09, "isotope": "2H", "quadrupole_coupling_size_MHz": 0.188, "highest_NQR_line_MHz": 0.145}, "H2": {"Vzz_1e21_V_per_m2": 2.87, "asymmetry": 0.06, "isotope": "2H", "quadrupole_coupling_size_MHz": 0.198, "highest_NQR_line_MHz": 0.151}, "H3": {"Vzz_1e21_V_per_m2": 2.93, "asymmetry": 0.05, "isotope": "2H", "quadrupole_coupling_size_MHz": 0.203, "highest_NQR_line_MHz": 0.154}, "H4": {"Vzz_1e21_V_per_m2": 2.8, "asymmetry": 0.07, "isotope": "2H", "quadrupole_coupling_size_MHz": 0.193, "highest_NQR_line_MHz": 0.148}, "H5": {"Vzz_1e21_V_per_m2": 2.87, "asymmetry": 0.07, "isotope": "2H", "quadrupole_coupling_size_MHz": 0.199, "highest_NQR_line_MHz": 0.152}, "N1": {"Vzz_1e21_V_per_m2": -8.09, "asymmetry": 0.25, "Vzz_axis": "towards a neighbouring C", "isotope": "14N", "quadrupole_coupling_size_MHz": 4.0, "highest_NQR_line_MHz": 3.25}, "N2": {"Vzz_1e21_V_per_m2": -8.0, "asymmetry": 0.14, "Vzz_axis": "towards a neighbouring C", "isotope": "14N", "quadrupole_coupling_size_MHz": 3.95, "highest_NQR_line_MHz": 3.1}, "Se": {"Vzz_1e21_V_per_m2": -45.4, "asymmetry": 0.75}, "F": {"Vzz_1e21_V_per_m2": 27.5, "asymmetry": 0.2}}}, "structure": {"cell": {"a": 6.942, "b": 7.843, "c": 9.097, "alpha": 80.69, "beta": 89.21, "gamma": 87.6}, "sites": [["C", "2i", 0.0055, 0.4489, 0.3576], ["C", "2i", 0.0477, 0.6619, 0.5203], ["C", "2i", 0.0574, 0.6196, 0.3726], ["C", "2i", 0.1159, 0.737, 0.25], ["C", "2i", 0.1312, 0.6901, 0.1062], ["C", "2i", 0.1661, 0.9092, 0.2549], ["C", "2i", 0.2982, 0.0326, 0.7414], ["C", "2i", 0.3061, 0.0993, 0.8749], ["C", "2i", 0.3496, 0.1312, 0.608], ["C", "2i", 0.364, 0.2659, 0.8778], ["C", "2i", 0.4127, 0.2991, 0.6076], ["C", "2i", 0.4173, 0.3654, 0.744], ["C", "2i", 0.4736, 0.4207, 0.4846], ["H", "2i", 0.0065, 0.4076, 0.2494], ["H", "2i", 0.2486, 0.9033, 0.7442], ["H", "2i", 0.2651, 0.0203, 0.9783], ["H", "2i", 0.3405, 0.0816, 0.5037], ["H", "2i", 0.3647, 0.3166, 0.9817], ["N", "2i", 0.1479, 0.6564, 0.9871], ["N", "2i", 0.2089, 0.0516, 0.248], ["Se", "2i", 0.5, 0.4053, 0.281], ["F", "2i", 0.0966, 0.8207, 0.5357]], "relaxed_in": "r²SCAN+rVV10", "starting_structure": "a measured one from the Crystallography Open Database"}, "ground_state": {"method": "r²SCAN+rVV10", "program": "dft", "energy_above_hull_meV_per_atom": 394, "magnetic_order": "none"}, "notes_on_the_results": {"notes": ["By Löwdin's projections, N1's p orbital along the axis of Vzz holds 1.49 electrons, and the two across it 1.10 each on average; N2's p orbital along the axis of Vzz holds 1.49 electrons, and the two across it 1.09 each on average. These counts move charge from anions to cations, so they compare only between sites with like neighbours, and to about 0.03 electron. In our tests such counts followed large changes of a gradient, but not always those of about 10%.", "Where the asymmetry is near 1, Vzz's sign and axis say little.", "The remaining notes are on the crystal's structure and ground state.", "Its volume ends 7% smaller than in the measured structure from which it began. The calculation leaves out thermal and zero-point expansion.", "In r²SCAN+rVV10, a gap as narrow as this crystal's is often half the real one, or less."]}, "run_times": {"this_property": ["r²SCAN+rVV10 single point with electric field gradients (44 atoms, 90 k-points): 24 s on 16 vCPUs (AMD EPYC).", "r²SCAN+rVV10 single point (44 atoms, 90 k-points): 31 s on 16 vCPUs (AMD EPYC).", "Together these used 15 vCPU-minutes."]}}